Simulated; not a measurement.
{"formula": "BaYAuSi3", "space_group": "Fmmm", "property": "orbital make-up of the electronic states", "method": {"name": "r²SCAN, with Löwdin's projections of the states", "program": "our DFT code", "known_error": "In our tests on 61 crystals, our DFT code and VASP agreed within 0.05 eV on a centre and 1 point on a share nine times in ten, but another choice of orbitals often changes a share by 10 to 60% of itself, and typically moves a centre by 0.1 eV, or by 0.3 for an early metal's d and 0.7 for a metal's p."}, "notes": ["Our DFT code projects the states on free atoms' orbitals, made orthogonal by Löwdin's method, and our own script averages over energy, so counts and shares are approximate.", "A shell's centre is the mean energy of the middle 80% of its filled states, over all its element's atoms, and its marks are the means around their 10% and 90% points. Its count includes its share of the bonds, so a formally empty shell has one too.", "Energies are from the Fermi level, and states are counted down to −12 eV, or −17 for Ba 5p, Y 4d and Si 3p. A shell may have gaps between its marks, so its centre is a mean and needn't be a level. Weight in a distant band can pull a mark far out, and the centre too.", "Densities of states are of both spins, and are converged to about 5%, except beside narrow peaks and in dips. Those at the Fermi level are averaged over about 0.1 eV, so beside a steep edge they take in its tail.", "The rest of the states lies in shells that aren't named, such as most elements' outer s, or in no orbital, as between the atoms. Most metals' empty p shells aren't projected on, so their neighbours' counts and shares take in part of that weight.", "The empty d shell of Ba is projected on for the shares, and not for the counts.", "The d shells of Ba and Y are wide enough to take in part of the neighbours' states, so their weight in the filled states and at the Fermi level can be too high.", "These states are calculated without spin–orbit coupling, which would split Au 5d and Ba 5p."], "values": {"filled_shells": {"Ba 5p": {"electrons_per_atom": 6.0, "centre_eV": -13.24, "lower_mark_eV": -13.6, "upper_mark_eV": -10.9}, "Y 4d": {"electrons_per_atom": 2.0, "centre_eV": -2.21, "lower_mark_eV": -7.4, "upper_mark_eV": -0.2}, "Au 5d": {"electrons_per_atom": 9.6, "centre_eV": -5.73, "lower_mark_eV": -7.0, "upper_mark_eV": -4.3}, "Si 3p": {"electrons_per_atom": 3.3, "centre_eV": -3.33, "lower_mark_eV": -7.9, "upper_mark_eV": -1.1}}, "states_at_the_fermi_level_per_eV_per_atom": 0.41, "mean_states_per_eV_per_atom_in_ranges_from_the_fermi_level": {"−1.5 to 0 eV": 0.39, "−0.3 to 0 eV": 0.41, "0 to 0.3 eV": 0.38, "0 to 1.5 eV": 0.38}, "shares_at_the_fermi_level_percent": {"Y 4d": 43, "Ba 5d": 22, "Si 3p": 20, "Au 5d": 3, "the rest": 12}, "states_at_the_fermi_level_per_eV_per_atom_of_its_element": {"Ba 5d": 0.55, "Y 4d": 1.06, "Au 5d": 0.075, "Si 3p": 0.16}}, "structure": {"cell": {"a": 8.347, "b": 9.16, "c": 14.438}, "sites": [["Ba", "8h", 0, 0.2496, 0], ["Y", "8f", 0.25, 0.25, 0.25], ["Au", "8i", 0, 0, 0.3285], ["Si", "8i", 0, 0, 0.1653], ["Si", "16n", 0.2466, 0, 0.0863]], "relaxed_in": "r²SCAN", "starting_structure": "a calculated one from the Open Quantum Materials Database"}, "ground_state": {"method": "r²SCAN", "program": "our DFT code", "energy_above_hull_meV_per_atom": 101, "magnetic_order": "none"}, "notes_on_the_results": {"notes": ["Within 1.5 eV of the Fermi level the density of states, per eV and atom and averaged over about 0.1 eV, is highest (0.67) at −1.35 eV. Within 1.5 eV of the Fermi level it is lowest (0.14) at +1.00 eV."]}, "run_times": {"this_property": ["Our DFT code, r²SCAN single point with density of states, 2 runs (12 atoms, 6×6×6 k-mesh, 12×12×12 k-mesh for the density of states): 39 to 44 s each on 16 vCPUs (Intel Xeon).", "Of these, the runs added for the analysis of the shells (methods run: r²SCAN) used 12 vCPU-minutes.", "Of these, the runs added for the analysis of the Fermi level (methods run: r²SCAN) used 10 vCPU-minutes.", "A calculation may also rest on runs that weren't added for it."]}}